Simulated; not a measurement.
{"formula": "Pr3WO6Cl3", "space_group": "P6_3/m", "property": "effective masses", "method": {"name": "r²SCAN without spin–orbit coupling or phonons, as the bare bands' conductivity masses, averaged over each edge's carriers at 300 K", "program": "Our DFT code and BoltzTraP2 26.3.1"}, "notes": ["A carrier's mass is the harmonic mean over directions.", "The distance to the next band is the least at one k-point, among the states within 0.1 eV of the edge.", "Real 4f levels, which are left out, can lie within the gap, and then take the place of a band edge.", "The remaining notes are on the crystal's structure and ground state.", "Pr is calculated as trivalent, with its 4f electrons held in the core, so their moment and levels are left out. Its PAW file is pslibrary's, regenerated with an added f projector that was set by agreement with VASP.", "Pr's filled 4f level can really lie above the anions' bands, and narrow the gap greatly.", "The gap in r²SCAN is usually too narrow, unless a real 4f level lies inside it.", "The ground state's values with spin–orbit coupling are our DFT code's without it, plus the changes that VASP finds in r²SCAN, since our DFT code can't add it with our PAW files that hold 4f electrons in the core."], "caution": "Some of these results are doubtful; see the notes after them.", "structure": {"cell": {"a": 9.366, "c": 5.401}, "sites": [["Pr", "6h", 0.4045, 0.0905, 0.25], ["W", "2c", "1/3", "2/3", 0.25], ["O", "12i", 0.1624, 0.5255, 0.0211], ["Cl", "6h", 0.0478, 0.8073, 0.25]], "relaxed_in": "r²SCAN", "starting_structure": "a calculated one from the Materials Project"}, "values": {"electron_mass_mₑ": 4.7, "electron_masses_by_direction_mₑ": {"in the ab plane": 25, "along c": 1.8}, "electron_density_of_states_mass_mₑ": 8.6, "effective_density_of_conduction_states_at_300_K_per_cm3": 6.3e+20, "conduction_bottom_at": "Γ", "distance_to_the_next_conduction_band_eV": 0.0, "hole_mass_mₑ": 2.2, "hole_masses_by_direction_mₑ": {"in the ab plane": 5.9, "along c": 0.98}, "hole_density_of_states_mass_mₑ": 6.5, "effective_density_of_valence_states_at_300_K_per_cm3": 4.1e+20, "valence_top_at": "M", "distance_to_the_next_valence_band_eV": 0.01}, "ground_state": {"method": "r²SCAN", "program": "our DFT code", "energy_above_hull_meV_per_atom": 0, "magnetic_order_without_4f_moments": "none"}, "notes_on_the_results": {"notes": ["The conduction band comes within 0.02 eV of its bottom at M too.", "HSE06 puts the valence top at Γ, so the holes' masses may differ from these."], "on_the_method": {"known_error": "We have no test on bands as narrow as its electrons', whose masses depend strongly on the functional, and whose real carriers often hop as small polarons."}}, "run_times": {"this_property": ["Our DFT code, r²SCAN single point with band energies, 5 runs (26 atoms, 45 k-points): from 11 s (bands at 25 k-points) to 37 s (bands at 320 k-points) on 16 vCPUs (AMD EPYC), summing to 2.1 min.", "BoltzTraP2, band interpolation and Boltzmann transport (26 atoms, 10 bands, 310 irreducible k-points): 4 s on 4 vCPUs (Intel Xeon).", "Together these used 34 vCPU-minutes."]}}